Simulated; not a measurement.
{"material": "amorphous SiO₂/largely crystalline HfO₂ with an oxide layer of 75% Dy and 25% Ce", "family": "dipole layers between amorphous silica and largely crystalline hafnia", "design": {"dopant": "Ce", "codopant": "Dy", "share": 75}, "added_cations_1e14_per_cm2": {"Ce": 1.81, "Dy": 5.44}, "method": "Learned potentials made this structure. NEP89 quenched the two films, and PET-MAD relaxed them, and then, with every mass set to 25 u, melted the middle of the stack at 5000 K, held it at 3200 K for 4.5 ps, cooled it to 1400 K in 9 ps and then to 100 K, and relaxed it. r²SCAN in our DFT code at 500 eV (PAW, Γ point, dipole correction) then relaxed it for up to 12 steps, towards 0.12 eV/Å. Atoms tagged 0 stayed where the potentials put them, and those tagged 2 moved as one body. The undoped stacks' and crystalline oxides' values were calculated beforehand in our DFT code, with the same PAW files. A threshold shift is the vacuum step of a blank, which is the same stack with a layer of HfO₂, less this stack's. The learned potential is poor for open 4f shells, so it melted Y in place of Dy, and only the DFT relaxation tells the two apart. There Dy is trivalent, with its 4f electrons held in the core, so their levels are left out of the gap.", "check_against_measurements": "This method missed its check: for six elements, differences between mean shifts were 0.32 V off, where 0.25 was allowed and predicting no change gives 0.44. That supports a large change's direction, and not its size. The other quantities are unchecked. No measured shift was compared for Ce. Measured with Dy alone, in other stacks: about −0.25 V from a 1 nm cap, of which an unknown share reached the interface (Van Elshocht et al., Journal of Vacuum Science and Technology B 27, 209, 2009).", "limits": "There is no silicon channel, gate metal or fixed charge, and the layer was put at the interface by hand. The potentials have no explicit long-range electrostatics. PET-MAD's energies favour large dipoles more than r²SCAN's do, so it probably exaggerates differences between layers. The slab's free faces can set its gap. The melt's height is fixed by an assumed volume for each oxide, which the added thickness mostly repeats.", "note": "This is one small glass. Its step scatters from glass to glass by 0.6 to 1.2 V, depending on the layer, so only the mean of many is a prediction. A state's shares are as our DFT code divides it among the atoms, and another division would give other shares.", "caution": "Some of these results are doubtful; see the notes after them.", "zero_of_the_shifts": "The blank only adds HfO₂ to HfO₂, which should shift nothing, yet its vacuum step lies 0.26 ± 0.05 V from that of the stack with no layer, for an unknown cause. So the zero of these shifts is unsure by about that much, and those from the blank were mostly more negative than the measured ones.", "threshold_shift_of_all_cells_V": {"mean": -0.515, "standard_error": 0.065, "cells": 123, "mean_from_the_stack_with_no_layer": -0.246}, "r2SCAN": {"vacuum_step_hafnia_less_silica_eV": -0.772, "slab_gap_eV": 1.4, "highest_filled_state_shares": {"O": 0.93, "Si": 0.0, "Hf": 0.05, "Ce": 0.02, "Dy": 0.0}, "lowest_empty_state_shares": {"O": 0.04, "Si": 0.0, "Hf": 0.0, "Ce": 0.96, "Dy": 0.0}, "threshold_shift_V": -0.523, "largest_force_left_eV_per_angstrom": 0.804, "dopants": {"Ce": {"effective_coordination_number": 5.78, "oxygen_bond_angstrom": 2.285, "share_of_its_oxygens_on_Si": 0.09, "share_of_its_oxygens_on_Hf": 0.82}, "Dy": {"effective_coordination_number": 5.48, "oxygen_bond_angstrom": 2.266, "share_of_its_oxygens_on_Si": 0.38, "share_of_its_oxygens_on_Hf": 0.62}}, "Si_O_Si_bridges": 43, "oxygens_on_one_Si": 10, "O_O_bonds": 0}, "structure_from_the_learned_potentials": {"cell_angstrom": [10.5, 10.5, 29.0], "elements": "O O Si O O O O Si O O O Si O O O Si O Si Si O O O O O O O Si O Si Si O O O Si O O Si O Si O Si O O O O Si O O Si O Si O O O O Si O O Si O O Si Si O O Si Si O Si Si O O O O Hf O O O O O O O O O Hf Hf O Hf Hf O O Hf O Hf O O O Hf O Hf Hf O O O O O O Hf Hf O O O Hf Hf O O Hf O Hf O O Hf O O O Hf O O O O Hf Hf O Hf O O O Hf O O O O Hf Hf Ce O Dy O O O Dy O Dy Dy O Dy O O Dy Ce O O O O O", "tags": "100010011000011001001011001001101010111110011001111100111000010011110011221211122212221211122112112121212221221112121211222212211112221121112121111111111111111111111", "positions_angstrom": [[6.476, 9.134, 9.809], [10.329, 9.98, 5.382], [3.38, 1.358, 6.085], [6.757, 5.049, 8.279], [0.531, 9.382, 10.046], [6.169, 8.656, 5.582], [4.841, 9.188, 7.764], [3.713, 8.336, 11.956], [9.045, 1.738, 14.957], [3.032, 5.545, 5.157], [8.821, 7.913, 5.458], [7.364, 7.682, 6.125], [7.902, 3.769, 6.31], [8.44, 7.468, 10.102], [3.087, 2.269, 10.274], [0.332, 0.782, 6.2], [10.494, 8.426, 7.49], [4.136, 2.074, 9.098], [10.331, 9.633, 8.579], [9.469, 2.91, 8.306], [0.915, 4.545, 9.066], [4.723, 3.605, 8.906], [4.03, 6.63, 12.038], [5.069, 0.788, 9.498], [10.488, 4.592, 6.602], [1.016, 7.548, 5.191], [10.325, 3.451, 9.61], [3.54, 8.05, 5.819], [9.413, 3.357, 6.745], [8.144, 7.439, 11.688], [9.044, 6.27, 12.349], [0.295, 0.471, 7.804], [9.612, 4.297, 10.794], [10.304, 8.426, 5.86], [2.089, 8.312, 11.962], [1.853, 0.997, 5.764], [1.046, 9.544, 11.606], [9.641, 3.775, 13.334], [5.914, 3.274, 15.14], [0.894, 5.59, 12.707], [1.84, 1.998, 11.262], [9.912, 2.078, 5.878], [6.963, 6.157, 5.821], [5.044, 6.35, 9.645], [0.507, 2.178, 10.325], [3.625, 4.202, 5.923], [1.872, 6.428, 7.322], [4.451, 8.978, 13.235], [7.782, 8.561, 9.101], [4.074, 8.968, 10.48], [5.618, 4.821, 9.377], [1.864, 0.44, 11.719], [3.558, 1.579, 7.692], [3.666, 2.724, 5.233], [4.584, 3.86, 14.441], [5.038, 9.658, 9.339], [5.857, 4.621, 11.026], [4.324, 0.111, 5.618], [2.386, 6.914, 5.838], [5.187, 4.408, 6.29], [7.48, 7.823, 7.724], [8.844, 3.343, 14.669], [4.714, 9.126, 6.163], [2.556, 3.998, 7.146], [0.114, 9.46, 12.922], [9.979, 4.932, 12.253], [5.392, 6.19, 11.248], [6.04, 4.16, 16.532], [6.7, 4.818, 6.667], [1.29, 4.928, 7.558], [9.307, 4.169, 15.985], [8.758, 9.814, 8.872], [6.274, 5.807, 23.779], [1.024, 8.561, 22.018], [4.267, 6.098, 16.19], [1.016, 5.833, 21.827], [9.776, 7.342, 19.88], [1.034, 10.075, 18.152], [7.847, 2.096, 17.821], [4.528, 8.563, 22.007], [4.526, 0.588, 21.822], [6.274, 0.557, 23.774], [8.889, 7.211, 14.994], [2.771, 5.808, 23.773], [9.776, 9.681, 22.316], [8.022, 1.844, 23.411], [9.797, 4.817, 20.164], [8.023, 7.093, 23.409], [0.992, 0.911, 19.684], [1.155, 2.231, 18.065], [2.741, 9.943, 20.152], [4.524, 1.846, 23.405], [4.522, 3.311, 22.016], [4.479, 0.883, 19.714], [2.737, 1.984, 20.067], [9.774, 8.246, 23.843], [1.104, 4.825, 18.217], [8.024, 0.865, 19.76], [6.272, 8.248, 23.83], [4.6, 6.017, 19.658], [4.524, 7.098, 23.4], [4.297, 10.118, 18.095], [6.272, 2.998, 23.84], [6.072, 4.599, 20.083], [1.02, 3.309, 22.016], [9.771, 5.804, 23.779], [8.03, 8.558, 22.018], [9.803, 8.822, 18.299], [9.769, 4.428, 22.309], [9.77, 2.996, 23.836], [5.599, 6.624, 17.834], [9.755, 9.941, 20.077], [8.112, 6.213, 19.756], [2.77, 4.429, 22.309], [6.519, 9.586, 15.915], [2.777, 8.247, 23.83], [2.604, 8.782, 18.397], [9.777, 0.555, 23.788], [7.81, 0.622, 16.305], [2.809, 4.725, 20.219], [2.771, 2.997, 23.836], [2.777, 9.68, 22.305], [8.029, 0.582, 21.831], [4.525, 5.833, 21.823], [6.317, 7.242, 20.055], [1.022, 1.844, 23.408], [2.778, 0.556, 23.772], [6.32, 1.95, 19.926], [4.476, 2.444, 18.267], [3.708, 8.015, 16.772], [6.297, 3.386, 18.443], [6.274, 4.429, 22.31], [8.02, 3.304, 22.016], [1.021, 7.095, 23.407], [9.707, 1.969, 19.817], [9.516, 9.949, 16.233], [8.021, 5.832, 21.827], [1.0, 6.155, 19.667], [8.191, 7.468, 17.931], [3.863, 4.996, 17.902], [1.019, 0.586, 21.827], [2.946, 7.254, 19.667], [6.28, 9.68, 22.305], [2.674, 3.458, 18.61], [3.718, 9.894, 15.312], [7.938, 4.8, 18.31], [0.457, 0.256, 14.797], [1.941, 2.961, 12.511], [7.293, 3.775, 14.361], [0.937, 7.578, 18.058], [9.828, 3.529, 18.201], [5.921, 6.601, 15.154], [7.75, 5.839, 16.307], [6.991, 8.249, 14.232], [6.565, 6.982, 11.978], [2.919, 4.714, 13.291], [7.959, 10.092, 18.181], [6.197, 9.967, 20.133], [0.474, 7.386, 14.16], [6.174, 8.648, 18.251], [8.152, 8.78, 12.511], [2.645, 6.024, 14.968], [2.554, 0.939, 15.169], [1.714, 8.971, 15.065], [6.137, 1.704, 15.473]]}, "structure_after_r2SCAN": {"cell_angstrom": [10.5, 10.5, 29.0], "elements": "O O Si O O O O Si O O O Si O O O Si O Si Si O O O O O O O Si O Si Si O O O Si O O Si O Si O Si O O O O Si O O Si O Si O O O O Si O O Si O O Si Si O O Si Si O Si Si O O O O Hf O O O O O O O O O Hf Hf O Hf Hf O O Hf O Hf O O O Hf O Hf Hf O O O O O O Hf Hf O O O Hf Hf O O Hf O Hf O O Hf O O O Hf O O O O Hf Hf O Hf O O O Hf O O O O Hf Hf Ce O Dy O O O Dy O Dy Dy O Dy O O Dy Ce O O O O O", "tags": "100010011000011001001011001001101010111110011001111100111000010011110011221211122212221211122112112121212221221112121211222212211112221121112121111111111111111111111", "positions_angstrom": [[6.448, 9.216, 9.766], [10.329, 9.98, 5.382], [3.38, 1.358, 6.085], [6.757, 5.049, 8.279], [0.45, 9.469, 10.082], [6.169, 8.656, 5.582], [4.841, 9.188, 7.764], [3.509, 8.509, 11.843], [8.354, 1.825, 14.732], [3.032, 5.545, 5.157], [8.821, 7.913, 5.458], [7.364, 7.682, 6.125], [7.902, 3.769, 6.31], [8.342, 7.467, 10.082], [3.029, 2.298, 10.246], [0.332, 0.782, 6.2], [10.494, 8.426, 7.49], [4.106, 2.101, 9.1], [10.331, 9.633, 8.579], [9.469, 2.91, 8.306], [0.911, 4.558, 9.074], [4.723, 3.605, 8.906], [3.736, 6.797, 11.796], [5.074, 0.849, 9.494], [10.488, 4.592, 6.602], [1.016, 7.548, 5.191], [10.283, 3.473, 9.581], [3.54, 8.05, 5.819], [9.413, 3.357, 6.745], [7.818, 7.386, 11.607], [8.177, 5.926, 12.21], [0.295, 0.471, 7.804], [9.404, 4.324, 10.613], [10.304, 8.426, 5.86], [1.892, 8.441, 11.954], [1.853, 0.997, 5.764], [0.89, 9.715, 11.659], [9.255, 3.675, 13.098], [5.251, 3.487, 14.53], [0.226, 5.852, 12.562], [1.745, 2.094, 11.21], [9.912, 2.078, 5.878], [6.963, 6.157, 5.821], [4.822, 6.364, 9.424], [0.426, 2.176, 10.262], [3.625, 4.202, 5.923], [1.872, 6.428, 7.322], [4.222, 9.18, 13.098], [7.749, 8.597, 9.085], [3.941, 9.084, 10.374], [5.553, 4.882, 9.321], [1.802, 0.56, 11.724], [3.558, 1.579, 7.692], [3.666, 2.724, 5.233], [4.085, 4.227, 13.72], [5.004, 9.727, 9.308], [5.74, 4.846, 10.975], [4.324, 0.111, 5.618], [2.386, 6.914, 5.838], [5.187, 4.408, 6.29], [7.48, 7.823, 7.724], [8.272, 3.404, 14.339], [4.714, 9.126, 6.163], [2.556, 3.998, 7.146], [-0.018, 9.714, 12.991], [9.465, 4.942, 12.107], [5.122, 6.369, 11.05], [5.232, 4.33, 15.949], [6.7, 4.818, 6.667], [1.29, 4.928, 7.558], [8.657, 4.27, 15.627], [8.747, 9.818, 8.829], [5.281, 6.015, 23.227], [0.031, 8.769, 21.466], [3.773, 6.254, 15.736], [0.022, 6.041, 21.275], [8.764, 7.501, 19.375], [-0.083, 10.301, 17.43], [6.857, 2.31, 17.338], [3.534, 8.771, 21.454], [3.533, 0.796, 21.269], [5.281, 0.765, 23.222], [8.526, 7.206, 14.85], [1.778, 6.016, 23.221], [8.783, 9.889, 21.764], [7.029, 2.052, 22.859], [8.848, 5.017, 19.635], [7.03, 7.3, 22.856], [0.052, 1.04, 19.111], [0.229, 2.373, 17.476], [1.694, 10.136, 19.461], [3.531, 2.053, 22.853], [3.529, 3.519, 21.464], [3.491, 1.073, 19.14], [1.76, 2.2, 19.518], [8.78, 8.453, 23.291], [0.182, 5.012, 17.702], [7.026, 1.089, 19.243], [5.278, 8.456, 23.278], [3.613, 6.219, 19.149], [3.53, 7.306, 22.848], [3.333, 10.373, 17.466], [5.278, 3.206, 23.288], [5.162, 4.839, 19.594], [0.026, 3.516, 21.463], [8.778, 6.012, 23.227], [7.036, 8.766, 21.466], [8.798, 8.939, 17.868], [8.776, 4.635, 21.756], [8.777, 3.204, 23.284], [4.919, 6.56, 17.47], [8.824, 10.112, 19.571], [7.054, 6.376, 19.221], [1.777, 4.637, 21.756], [5.588, 9.857, 15.574], [1.784, 8.455, 23.278], [1.639, 8.951, 17.574], [8.784, 0.763, 23.235], [6.899, 0.86, 15.884], [1.842, 4.945, 19.663], [1.778, 3.205, 23.283], [1.784, 9.888, 21.752], [7.036, 0.79, 21.278], [3.532, 6.04, 21.271], [5.309, 7.521, 19.603], [0.029, 2.052, 22.855], [1.785, 0.764, 23.22], [5.331, 2.197, 19.396], [3.521, 2.593, 17.695], [3.293, 8.153, 16.4], [5.279, 3.639, 17.94], [5.28, 4.637, 21.758], [7.027, 3.512, 21.464], [0.027, 7.302, 22.855], [8.763, 2.114, 19.313], [8.331, 9.898, 15.553], [7.028, 6.04, 21.274], [0.053, 6.353, 19.135], [7.223, 7.64, 17.413], [3.064, 5.099, 17.383], [0.026, 0.794, 21.274], [2.034, 7.462, 18.939], [5.287, 9.888, 21.753], [1.734, 3.644, 18.055], [3.298, 10.333, 14.962], [7.032, 4.912, 17.833], [-0.167, 0.423, 15.026], [1.693, 3.214, 12.307], [6.751, 3.876, 13.943], [-0.067, 7.746, 17.547], [8.912, 3.684, 17.796], [5.479, 6.912, 14.806], [7.119, 5.885, 15.853], [6.854, 8.546, 14.192], [6.154, 7.384, 11.7], [2.395, 5.175, 12.763], [7.063, 10.289, 17.698], [5.188, 10.203, 19.554], [0.078, 7.57, 14.171], [5.186, 8.777, 17.734], [8.197, 8.637, 12.506], [2.093, 6.311, 14.588], [1.911, 1.191, 14.851], [1.134, 9.178, 15.373], [5.299, 1.887, 14.855]]}, "notes_on_the_results": {"known_limit": "Where our DFT code holds a lanthanide's 4f shell in the core, it uses pslibrary's PAW files with an added f projector. That projector was set by agreement with VASP, so a repeat in VASP isn't wholly independent. "}, "run_times": ["melt and quench of 2 cells with the learned potential PET-MAD, 64 runs (165 atoms): 2,135 to 6,013 s each on 4 vCPUs (AMD EPYC, Intel Xeon).", "r²SCAN relaxation in our DFT code, 128 runs (165 atoms): 300 to 4,334 s each on 16 vCPUs (AMD EPYC, Intel Xeon).", "HSE06 single point in our DFT code, 4 runs (165 atoms): 596 to 1,143 s each on 16 vCPUs (AMD EPYC, Intel Xeon)."]}